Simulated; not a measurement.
{"formula": "NiSnTe", "space_group": "Pmn2_1", "property": "relaxed structure and formation energy", "method": {"name": "r²SCAN", "program": "dft", "known_error": "On compounds other than oxides and halides in our tests, it missed measured formation enthalpies by 0.06 eV per atom and volumes by 1.6% on average. Its competing phases and elements may have used one too. Put on one zero, their energies agreed within 0.13 meV per atom in nine of ten, but about one magnetic run in fifty ended in another state."}, "notes": ["A learned potential took the relaxation's first steps, and DFT finished it. No distortion of lower symmetry was looked for, except any that an order of spins or orbitals brings, so the crystal may be unstable against one.", "The values with spin–orbit coupling rest on a further run, with no atom moved. All the others leave it out.", "The hull is built from a list of measured and predicted phases of these elements, in the same method. Most of those were relaxed by a learned potential and then loosely by DFT, which in a few left the potential's cell as it was.", "In our tests the cohesive energies of 22 transition metals missed by 0.4 eV per atom on average, and a compound carries its elements' errors in proportion.", "The states at the Fermi level are averaged over about 0.1 eV.", "The formation energy is relative to ferromagnetic fcc Ni, grey Sn and trigonal Te."], "structure": {"cell": {"a": 3.848, "b": 6.331, "c": 5.32}, "sites": [["Ni", "2a", 0, 0.2426, 0], ["Sn", "2a", 0, 0.6034, 0.223], ["Te", "2a", 0, 0.8836, 0.7839]], "relaxed_in": "r²SCAN", "before_relaxation": {"source": "a calculated one from the Alexandria database", "space_group": "Pmn2_1", "cell": {"a": 3.858, "b": 6.381, "c": 5.378}, "sites": [["Ni", "2a", 0, 0.2409, 0], ["Sn", "2a", 0, 0.6017, 0.2225], ["Te", "2a", 0, 0.8844, 0.7832]]}}, "values": {"formation_energy_eV_per_atom": -0.237, "energy_above_hull_meV_per_atom": 19, "cohesive_energy_eV_per_atom": 3.63, "band_gap_eV": 0.0, "states_at_fermi_level_per_eV_per_atom": 0.37, "unenhanced_sommerfeld_coefficient_mJ_per_K2_per_mol_of_atoms": 0.88, "density_g_per_cm3": 7.82, "volume_Å3_per_atom": 21.6, "magnetic_order": "none", "formation_energy_with_spin_orbit_eV_per_atom": -0.231, "band_gap_with_spin_orbit_eV": 0.0, "states_at_fermi_level_with_spin_orbit_per_eV_per_atom": 0.39, "dimensions_of_bonding": 3, "is_polar": true, "nearest_neighbours_Å": {"Ni–Te": 2.55, "Ni–Sn": 2.57}, "neighbours": {"Ni": "3 Te (1 at 2.55 and 2 at 2.57 Å) and 3 Sn (1 at 2.57 and 2 at 2.61 Å)", "Sn": "3 Ni (1 at 2.57 and 2 at 2.61 Å) and 1 Te at 2.93 Å [1 more Te at 3.47 Å]", "Te": "3 Ni (1 at 2.55 and 2 at 2.57 Å) and 1 Sn at 2.93 Å [TeNi₃Sn tetrahedron, angles 97 to 123°]"}, "shortest_distances_of_other_pairs_Å": {"Sn–Sn": 3.53, "Ni–Ni": 3.85}, "lowest_mixture_of_other_formulas": [{"formula": "Ni2SnTe2", "space_group": "P6_3/mmc", "share_of_atoms": 0.521, "formation_energy_eV_per_atom": -0.265, "structure_is_by_analogy": true}, {"formula": "SnTe", "space_group": "R3m", "share_of_atoms": 0.25, "formation_energy_eV_per_atom": -0.265, "structure_is_by_analogy": true}, {"formula": "Ni6Sn5", "space_group": "C2/c", "share_of_atoms": 0.229, "formation_energy_eV_per_atom": -0.226, "structure_is_from": "our own calculations"}], "energy_above_that_mixture_meV_per_atom": 19}, "notes_on_the_results": {"notes": ["Through its 3 Te, Ni shares corners with 6 Ni (Ni–Te–Ni 97 to 123°). That count leaves out Sn.", "Another structure of this formula, one built by analogy in space group Pbca, lies 14 meV per atom below the crystal. That structure has a formation energy of −0.251 eV per atom and 21.2 Å³ per atom, and is listed with 24 atoms in its primitive cell. On its own mesh of k-points, that structure's gap is zero in r²SCAN.", "No lower state came from starting with parallel spins."]}, "run_times": {"relaxation_and_ground_state": ["The learned potential PET-OMat, first guess at the structure, which DFT may not use (6 atoms): 11 s on 4 vCPUs (AMD EPYC).", "r²SCAN single point, 5 runs (6 atoms): from 9 s (240 k-points, light settings) to 21 s (240 k-points, spin-polarised, light settings) on 4 vCPUs (AMD EPYC), summing to 80 s.", "r²SCAN relaxation (6 atoms, 280 k-points, 7 steps): 27 s on 4 vCPUs (AMD EPYC).", "r²SCAN relaxation (6 atoms, 672 k-points, 6 steps): 19 s on 16 vCPUs (AMD EPYC).", "r²SCAN single point with band energies (6 atoms, 320 k-points, bands at 310 k-points): 16 s on 16 vCPUs (AMD EPYC).", "r²SCAN single point with density of states (6 atoms, 180 k-points, 1,440-point k-mesh for the density of states): 25 s on 4 vCPUs (AMD EPYC).", "r²SCAN+SOC single point with density of states (6 atoms, 180 k-points, 1,440-point k-mesh for the density of states): 40 s on 16 vCPUs (AMD EPYC).", "Together these used 30 vCPU-minutes."]}}